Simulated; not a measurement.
{"formula": "Ca2YWO6", "space_group": "P2_1/c", "property": "orbital make-up of the electronic states", "method": {"name": "r²SCAN+U (U = 3 eV on W), with Löwdin's projections of the states", "program": "our DFT code", "known_error": "In our tests on eleven compounds of Cr to Ni, VASP's U, which acts on other orbitals than our DFT code's, gave the d states 1 to 9 points more of the valence edge, in one made the lowest empty state another band's, and moved the d states' centre up by up to 0.4 eV and the anion's p down by up to 0.6 in the five where those were compared, while another choice of orbitals often changes a share by 10 to 60% of itself."}, "notes": ["Our DFT code projects the states on free atoms' orbitals, made orthogonal by Löwdin's method, and our own script averages over energy, so counts and shares are approximate.", "A shell's centre is the mean energy of the middle 80% of its filled states, over all its element's atoms, and its marks are the means around their 10% and 90% points. Its count includes its share of the bonds, so a formally empty shell has one too.", "What a shell has below the lowest energy that is counted, as in the 2s bands of N, O and F, is left out, so its count can be short.", "Energies are from the valence-band top, and states are counted down to −12 eV. A shell may have gaps between its marks, so its centre is a mean and needn't be a level. Weight in a distant band can pull a mark far out, and the centre too.", "The U lowers the filled states of the shell that it acts on and raises the empty ones, so these figures depend on its size.", "The shares of the highest filled and the lowest empty state are means over any states that are degenerate with them. Those within 0.3 eV can differ, since a flatter band nearby can outweigh that state.", "The rest of the states lies in shells that aren't named, such as most elements' outer s, or in no orbital, as between the atoms. Most metals' empty p shells aren't projected on, so their neighbours' counts and shares take in part of that weight.", "The empty d shell of Ca is projected on for the shares, and not for the counts.", "The d shells of Ca and Y are wide enough to take in part of the neighbours' states, so their weight in the filled states can be too high.", "These states are calculated without spin–orbit coupling, which would split W 5d.", "The remaining notes are on the crystal's structure and ground state.", "The gap in r²SCAN+U may be too narrow, but a U on Mo or W can also open a gap in a crystal that is really a metal.", "The magnetic orders were compared without spin–orbit coupling, which is strong on W, and can change which is lowest.", "r²SCAN+U can choose the wrong magnetic order, or give one to a crystal that really has none.", "A U can give moments to a compound with one d electron that really has none, as it does the metal SrVO₃, and VO₂, whose ions really pair."], "caution": "The crystal's structure or ground state is in some doubt; see the notes after the results.", "structure": {"cell": {"a": 5.567, "b": 5.792, "c": 9.861, "beta": 125.2}, "sites": [["Ca", "4e", 0.2396, 0.056, 0.7505], ["Y", "2a", 0, 0, 0], ["W", "2d", 0.5, 0, 0.5], ["O", "4e", 0.1644, 0.1759, 0.4495], ["O", "4e", 0.2572, 0.7092, 0.4363], ["O", "4e", 0.3773, 0.0488, 0.2654]], "relaxed_in": "r²SCAN+U (U = 3 eV on W)", "starting_structure": "a calculated one from the Alexandria database"}, "values": {"filled_shells": {"Y 4d": {"electrons_per_atom": 1.3, "centre_eV": -4.88, "lower_mark_eV": -6.6, "upper_mark_eV": -3.1}, "W 5d": {"electrons_per_atom": 3.2, "centre_eV": -5.5, "lower_mark_eV": -6.8, "upper_mark_eV": -0.6}, "O 2p": {"electrons_per_atom": 5.1, "centre_eV": -4.31, "lower_mark_eV": -6.3, "upper_mark_eV": -2.9}}, "shares_within_0.3_eV_of_the_valence_band_top_percent": {"W 5d": 51, "O 2p": 40, "Ca 3d": 3, "Y 4d": 3, "the rest": 4}, "shares_within_0.3_eV_of_the_conduction_band_bottom_percent": {"W 5d": 67, "O 2p": 14, "Y 4d": 13, "Ca 3d": 4, "the rest": 3}, "shares_of_the_highest_filled_state_percent": {"W 5d": 49, "O 2p": 46, "Ca 3d": 1, "the rest": 4}, "shares_of_the_lowest_empty_state_percent": {"W 5d": 69, "Y 4d": 16, "O 2p": 9, "Ca 3d": 3, "the rest": 3}, "other_spins_edge_below_the_valence_band_top_eV": 2.52, "other_spins_edge_above_the_conduction_band_bottom_eV": 0.4, "top_and_bottom_have_opposite_spins": false}, "ground_state": {"method": "r²SCAN+U", "program": "our DFT code", "energy_above_hull_meV_per_atom": 61, "magnetic_order": "ferromagnetic", "kind_of_order_is_decided_in_this_method": false}, "notes_on_the_results": {"notes": ["The remaining notes are on the crystal's structure and ground state.", "The lowest calculated mixture of competing phases rests on the fitted energy of W, with which that metal's compounds are usually off by 0.1 eV for each of its atoms, and seldom by over 0.3. Alloys and other metal-rich compounds of W are left out in r²SCAN+U, and one of them might lower the mixture.", "The magnetic order is undecided, since the lowest states are too close to rank with confidence.", "The gap depends on the order: in r²SCAN+U and on the same k-points, another state, with opposed spins and no net moment, has a gap that is 0.35 eV wider.", "The electrons with a U may settle in several states, and this is the lowest that a search found in this cell."]}, "run_times": {"this_property": ["Our DFT code, r²SCAN+U single point with density of states, 2 runs (20 atoms, 75 k-points, 700-point k-mesh for the density of states, spin-polarised): 86 to 88 s each on 16 vCPUs (AMD EPYC).", "Of these, the runs added for the analysis of the shells (methods run: r²SCAN+U) used 23 vCPU-minutes.", "Of these, the runs added for the analysis of the band edges (methods run: r²SCAN+U) used 23 vCPU-minutes.", "A calculation may also rest on runs that weren't added for it."]}}